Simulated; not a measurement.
{"material": "amorphous SiO₂/largely crystalline HfO₂ with an oxide layer of 75% Ti and 25% Mg", "family": "dipole layers between amorphous silica and largely crystalline hafnia", "design": {"dopant": "Mg", "codopant": "Ti", "share": 75}, "added_cations_1e14_per_cm2": {"Mg": 1.81, "Ti": 5.44}, "method": "Learned potentials made this structure. NEP89 quenched the two films, and PET-MAD relaxed them, and then, with every mass set to 25 u, melted the middle of the stack at 5000 K, held it at 3200 K for 4.5 ps, cooled it to 1400 K in 9 ps and then to 100 K, and relaxed it. r²SCAN at 500 eV (PAW, Γ point, dipole correction) then relaxed it for up to 12 steps, towards 0.12 eV/Å. Atoms tagged 0 stayed where the potentials put them, and those tagged 2 moved as one body. The undoped stacks' and crystalline oxides' values were calculated beforehand in the DFT code, with the same PAW files. A threshold shift is the vacuum step of a blank, which is the same stack with a layer of HfO₂, less this stack's.", "check_against_measurements": "This method missed its check: for six elements, differences between mean shifts were 0.32 V off, where 0.25 was allowed and predicting no change gives 0.44. That supports a large change's direction, and not its size. The other quantities are unchecked. Measured with Ti alone, in other stacks: about +0.25 V for 1 nm of its oxide (Maeng et al., Applied Physics Letters 96, 082905, 2010).", "limits": "There is no silicon channel, gate metal or fixed charge, and the layer was put at the interface by hand. The potentials have no explicit long-range electrostatics. PET-MAD's energies favour large dipoles more than r²SCAN's do, so it probably exaggerates differences between layers. The slab's free faces can set its gap. The melt's height is fixed by an assumed volume for each oxide, which the added thickness mostly repeats.", "note": "This is one small glass. Its step scatters from glass to glass by 0.6 to 1.2 V, depending on the layer, so only the mean of many is a prediction. A state's shares are as the DFT code divides it among the atoms, and another division would give other shares.", "zero_of_the_shifts": "The blank only adds HfO₂ to HfO₂, which should shift nothing, yet its vacuum step lies 0.26 ± 0.05 V from that of the stack with no layer, for an unknown cause. So the zero of these shifts is unsure by about that much, and those from the blank were mostly more negative than the measured ones. This layer's mean shift is negative from the blank and positive from the stack with no layer, so the calculation doesn't show which way it moves a threshold.", "threshold_shift_of_all_cells_V": {"mean": -0.209, "standard_error": 0.064, "cells": 125, "mean_from_the_stack_with_no_layer": 0.057}, "r2SCAN": {"vacuum_step_hafnia_less_silica_eV": -1.87, "slab_gap_eV": 3.762, "highest_filled_state_shares": {"O": 0.96, "Si": 0.01, "Hf": 0.02, "Ti": 0.02, "Mg": 0.0}, "lowest_empty_state_shares": {"O": 0.18, "Si": 0.01, "Hf": 0.01, "Ti": 0.8, "Mg": 0.0}, "threshold_shift_V": 0.447, "largest_force_left_eV_per_angstrom": 0.08, "dopants": {"Mg": {"effective_coordination_number": 4.73, "oxygen_bond_angstrom": 2.093, "share_of_its_oxygens_on_Si": 0.11, "share_of_its_oxygens_on_Hf": 0.56}, "Ti": {"effective_coordination_number": 4.08, "oxygen_bond_angstrom": 1.854, "share_of_its_oxygens_on_Si": 0.46, "share_of_its_oxygens_on_Hf": 0.5}}, "Si_O_Si_bridges": 41, "oxygens_on_one_Si": 13, "O_O_bonds": 0}, "structure_from_the_learned_potentials": {"cell_angstrom": [10.5, 10.5, 29.0], "elements": "O O Si O O O O O O Si Si O Si Si Si O O O Si O O O Si O O O Si Si O O Si O O O Si O Si O O Si O O O O O Si O Si O Si Si O O Si Si Si O O O O O Si O O O O Si Si O O O O Hf Hf O Hf O O Hf O Hf O O Hf Hf O Hf O Hf O O O O O O Hf O O O O O Hf O Hf O O Hf Hf O O Hf O O O O O O O O O Hf O O O O Hf O O Hf Hf Hf O O Hf O Hf Hf O O O O O Hf O Ti O O Ti Ti O Ti O Ti O Mg O O Ti O O O O O Mg O O", "tags": "1000010001111101010001000001111010010001110111011001110010010001001010101112121211112221212222111111221111212121222121221211221211112222222211221111111111111111111111", "positions_angstrom": [[5.225, 4.298, 10.33], [2.27, 1.735, 8.558], [4.449, 5.534, 6.36], [8.019, 7.15, 5.368], [8.524, 3.012, 6.592], [0.028, 5.09, 10.64], [5.318, 6.712, 5.619], [0.569, 9.319, 8.808], [6.514, 10.289, 7.858], [2.827, 0.742, 9.752], [1.385, 7.298, 12.763], [5.761, 8.911, 9.871], [0.646, 1.265, 11.958], [3.124, 8.357, 15.12], [6.81, 8.898, 8.675], [9.826, 0.343, 12.22], [5.598, 1.404, 5.995], [8.334, 9.014, 9.295], [6.651, 0.181, 6.26], [6.735, 7.722, 7.566], [9.37, 0.597, 8.011], [4.598, 1.313, 13.608], [8.494, 4.187, 7.705], [1.124, 5.967, 8.483], [9.398, 8.479, 7.059], [2.342, 7.92, 7.337], [1.857, 1.486, 6.97], [9.767, 3.687, 10.395], [4.325, 0.861, 10.39], [2.972, 7.642, 13.495], [8.089, 3.412, 12.874], [7.057, 4.287, 8.405], [4.281, 6.251, 11.709], [2.818, 5.676, 6.266], [5.484, 4.293, 8.75], [3.459, 3.763, 12.345], [4.62, 2.615, 6.493], [8.17, 0.663, 5.823], [8.886, 5.684, 7.289], [5.087, 9.996, 10.889], [0.824, 6.189, 13.768], [5.73, 7.721, 13.321], [1.88, 10.378, 6.738], [4.068, 8.998, 11.684], [0.182, 2.523, 11.023], [1.376, 5.752, 10.082], [4.791, 5.529, 7.956], [3.925, 4.75, 11.194], [6.246, 0.056, 11.852], [1.972, 9.331, 7.972], [1.638, 6.504, 7.017], [8.414, 3.797, 11.325], [3.139, 5.962, 19.932], [4.395, 7.633, 12.481], [9.27, 1.555, 6.688], [6.573, 7.714, 5.946], [1.617, 6.96, 11.193], [0.367, 1.914, 6.411], [4.869, 4.063, 5.76], [7.788, 4.574, 14.014], [4.868, 2.918, 8.094], [9.285, 6.987, 6.406], [3.149, 9.836, 8.964], [9.411, 2.741, 13.592], [9.59, 3.572, 8.733], [6.321, 9.27, 5.473], [6.1, 0.966, 13.2], [9.541, 9.507, 8.315], [1.777, 0.602, 10.968], [3.066, 2.214, 6.173], [2.705, 4.855, 10.126], [0.346, 6.641, 6.015], [6.773, 2.124, 18.003], [8.246, 4.513, 19.585], [10.136, 0.221, 19.876], [3.158, 0.775, 22.095], [6.693, 5.895, 19.929], [8.408, 9.867, 21.616], [4.903, 10.198, 19.324], [6.657, 7.462, 23.63], [10.15, 1.521, 18.11], [0.725, 2.7, 19.2], [8.358, 5.747, 18.001], [3.382, 2.82, 14.105], [10.158, 6.023, 22.106], [3.154, 4.649, 23.58], [8.411, 3.358, 23.203], [8.883, 8.241, 18.513], [4.909, 8.61, 23.2], [6.706, 0.672, 19.978], [1.409, 7.139, 21.814], [4.906, 1.894, 21.81], [4.908, 7.141, 21.812], [3.156, 9.899, 23.563], [8.364, 0.406, 17.817], [8.16, 9.796, 19.518], [6.377, 8.723, 19.13], [2.568, 7.141, 16.08], [1.438, 5.529, 17.77], [10.048, 7.313, 16.243], [10.156, 7.461, 23.629], [3.158, 6.022, 22.106], [3.122, 0.515, 20.003], [1.659, 4.329, 19.52], [0.985, 0.052, 17.584], [3.399, 3.483, 19.261], [6.657, 6.025, 22.103], [4.987, 4.612, 19.336], [10.162, 2.208, 23.623], [5.273, 0.865, 17.83], [8.408, 8.613, 23.201], [0.495, 8.598, 12.898], [8.413, 4.617, 21.623], [1.412, 1.893, 21.804], [1.403, 9.865, 21.616], [7.55, 2.794, 16.048], [6.66, 9.905, 23.572], [3.445, 8.925, 18.595], [4.913, 9.866, 21.617], [10.163, 4.651, 23.581], [1.588, 9.851, 19.353], [3.158, 2.205, 23.63], [2.174, 4.301, 15.121], [1.155, 7.91, 18.956], [4.904, 4.615, 21.624], [4.907, 3.358, 23.205], [9.952, 10.183, 15.026], [6.658, 4.652, 23.574], [2.983, 7.045, 18.179], [6.809, 7.103, 17.85], [10.178, 6.733, 18.127], [8.7, 2.937, 18.459], [8.406, 7.142, 21.812], [10.16, 0.774, 22.096], [6.658, 2.211, 23.626], [1.408, 8.609, 23.201], [6.658, 0.776, 22.098], [3.16, 7.459, 23.632], [10.157, 9.903, 23.571], [8.409, 1.893, 21.81], [7.199, 8.557, 16.451], [6.525, 3.299, 19.714], [1.411, 3.358, 23.202], [1.408, 4.614, 21.621], [9.518, 9.486, 13.46], [5.757, 3.88, 17.45], [9.951, 4.815, 15.72], [6.461, 8.73, 14.753], [6.344, 4.33, 15.668], [10.16, 5.491, 19.911], [1.323, 0.729, 15.276], [2.128, 9.585, 15.083], [9.252, 3.176, 15.337], [6.901, 2.336, 12.928], [9.118, 9.163, 16.52], [4.646, 8.688, 15.42], [2.662, 1.7, 15.703], [1.187, 5.604, 15.526], [10.441, 2.054, 16.145], [4.89, 6.356, 18.03], [4.898, 3.96, 14.782], [6.802, 6.09, 15.943], [1.428, 1.538, 13.417], [8.654, 6.343, 14.947], [8.275, 8.174, 14.014], [6.794, 10.479, 14.328]]}, "structure_after_r2SCAN": {"cell_angstrom": [10.5, 10.5, 29.0], "elements": "O O Si O O O O O O Si Si O Si Si Si O O O Si O O O Si O O O Si Si O O Si O O O Si O Si O O Si O O O O O Si O Si O Si Si O O Si Si Si O O O O O Si O O O O Si Si O O O O Hf Hf O Hf O O Hf O Hf O O Hf Hf O Hf O Hf O O O O O O Hf O O O O O Hf O Hf O O Hf Hf O O Hf O O O O O O O O O Hf O O O O Hf O O Hf Hf Hf O O Hf O Hf Hf O O O O O Hf O Ti O O Ti Ti O Ti O Ti O Mg O O Ti O O O O O Mg O O", "tags": "1000010001111101010001000001111010010001110111011001110010010001001010101112121211112221212222111111221111212121222121221211221211112222222211221111111111111111111111", "positions_angstrom": [[5.256, 4.284, 10.332], [2.27, 1.735, 8.558], [4.449, 5.534, 6.36], [8.019, 7.15, 5.368], [8.524, 3.012, 6.592], [0.07, 5.133, 10.645], [5.318, 6.712, 5.619], [0.569, 9.319, 8.808], [6.514, 10.289, 7.858], [2.868, 0.758, 9.727], [1.498, 7.368, 12.646], [5.752, 8.897, 9.856], [0.734, 1.348, 11.925], [3.246, 8.421, 14.946], [6.81, 8.898, 8.675], [9.906, 0.423, 12.129], [5.598, 1.404, 5.995], [8.332, 9.018, 9.294], [6.651, 0.181, 6.26], [6.735, 7.722, 7.566], [9.37, 0.597, 8.011], [4.655, 1.353, 13.476], [8.494, 4.187, 7.705], [1.124, 5.967, 8.483], [9.398, 8.479, 7.059], [2.342, 7.92, 7.337], [1.857, 1.486, 6.97], [9.824, 3.728, 10.36], [4.386, 0.913, 10.294], [3.082, 7.678, 13.369], [8.121, 3.48, 12.761], [7.057, 4.287, 8.405], [4.337, 6.332, 11.552], [2.818, 5.676, 6.266], [5.484, 4.293, 8.75], [3.474, 3.874, 12.325], [4.62, 2.615, 6.493], [8.17, 0.663, 5.823], [8.886, 5.684, 7.289], [5.133, 10.059, 10.82], [0.942, 6.237, 13.62], [5.854, 7.765, 13.141], [1.88, 10.378, 6.738], [4.11, 9.106, 11.656], [0.275, 2.595, 10.98], [1.417, 5.771, 10.055], [4.791, 5.529, 7.956], [3.954, 4.805, 11.142], [6.324, 0.126, 11.733], [1.972, 9.331, 7.972], [1.638, 6.504, 7.017], [8.438, 3.832, 11.216], [3.293, 6.098, 19.71], [4.492, 7.697, 12.346], [9.27, 1.555, 6.688], [6.573, 7.714, 5.946], [1.698, 7.027, 11.08], [0.367, 1.914, 6.411], [4.869, 4.063, 5.76], [7.838, 4.68, 13.85], [4.868, 2.918, 8.094], [9.285, 6.987, 6.406], [3.149, 9.836, 8.964], [9.461, 2.82, 13.451], [9.59, 3.572, 8.733], [6.321, 9.27, 5.473], [6.165, 1.022, 13.084], [9.541, 9.507, 8.315], [1.865, 0.648, 10.976], [3.066, 2.214, 6.173], [2.731, 4.855, 10.079], [0.346, 6.641, 6.015], [6.918, 2.249, 17.803], [8.411, 4.651, 19.346], [10.306, 0.357, 19.649], [3.335, 0.925, 21.852], [6.861, 6.041, 19.694], [8.584, 10.017, 21.374], [5.062, 10.334, 19.073], [6.833, 7.612, 23.387], [10.288, 1.66, 17.939], [0.828, 2.863, 19.038], [8.514, 5.881, 17.768], [3.464, 2.858, 14.027], [10.334, 6.173, 21.864], [3.33, 4.798, 23.337], [8.588, 3.508, 22.96], [9.053, 8.39, 18.306], [5.086, 8.76, 22.958], [6.864, 0.829, 19.733], [1.586, 7.289, 21.571], [5.083, 2.043, 21.567], [5.085, 7.291, 21.569], [3.332, 10.049, 23.32], [8.518, 0.537, 17.607], [8.302, 9.929, 19.292], [6.536, 8.862, 18.921], [2.687, 7.213, 15.902], [1.563, 5.651, 17.56], [10.181, 7.415, 16.039], [10.333, 7.611, 23.386], [3.334, 6.172, 21.864], [3.295, 0.657, 19.76], [1.815, 4.468, 19.294], [1.151, 0.205, 17.359], [3.549, 3.62, 19.032], [6.834, 6.175, 21.861], [5.135, 4.747, 19.119], [10.338, 2.358, 23.38], [5.432, 0.986, 17.575], [8.584, 8.762, 22.958], [0.63, 8.679, 12.789], [8.589, 4.767, 21.381], [1.588, 2.042, 21.562], [1.58, 10.014, 21.373], [7.648, 2.891, 15.849], [6.837, 10.054, 23.33], [3.604, 9.06, 18.359], [5.09, 10.015, 21.374], [10.339, 4.801, 23.338], [1.766, 9.987, 19.125], [3.334, 2.355, 23.387], [2.267, 4.34, 15.031], [1.318, 8.059, 18.732], [5.08, 4.765, 21.381], [5.084, 3.508, 22.962], [10.081, 10.267, 14.89], [6.835, 4.801, 23.332], [3.129, 7.182, 17.961], [6.938, 7.209, 17.654], [10.324, 6.88, 17.925], [8.848, 3.084, 18.204], [8.583, 7.292, 21.569], [10.336, 0.923, 21.854], [6.834, 2.361, 23.383], [1.585, 8.758, 22.958], [6.834, 0.926, 21.855], [3.337, 7.609, 23.39], [10.334, 10.052, 23.329], [8.586, 2.042, 21.567], [7.321, 8.668, 16.282], [6.694, 3.448, 19.508], [1.587, 3.507, 22.96], [1.585, 4.763, 21.378], [9.645, 9.555, 13.337], [5.908, 4.017, 17.264], [10.042, 4.909, 15.533], [6.582, 8.782, 14.577], [6.457, 4.445, 15.473], [10.316, 5.648, 19.691], [1.459, 0.781, 15.248], [2.259, 9.65, 14.925], [9.366, 3.252, 15.191], [6.939, 2.409, 12.839], [9.219, 9.265, 16.338], [4.77, 8.731, 15.256], [2.812, 1.752, 15.646], [1.293, 5.668, 15.383], [10.573, 2.159, 15.982], [5.026, 6.492, 17.825], [4.991, 4.015, 14.65], [6.901, 6.219, 15.742], [1.498, 1.634, 13.381], [8.771, 6.43, 14.759], [8.384, 8.255, 13.866], [6.874, 10.546, 14.201]]}, "run_times": ["melt and quench of 2 cells with the learned potential PET-MAD, 64 runs (166 atoms): 2,293 to 5,733 s each on 4 vCPUs (AMD EPYC, Intel Xeon).", "r²SCAN relaxation, 127 runs (166 atoms): 90 to 1,188 s each on 16 vCPUs (AMD EPYC, Intel Xeon).", "HSE06 single point, 4 runs (166 atoms): 429 to 590 s each on 16 vCPUs (AMD EPYC)."]}